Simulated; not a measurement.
{"formula": "LaAgTe2", "space_group": "P2/m", "property": "relaxed structure and formation energy", "method": {"name": "r²SCAN+rVV10", "program": "dft"}, "notes": ["A learned potential took the relaxation's first steps, and DFT finished it. No distortion of lower symmetry was looked for, except any that an order of spins or orbitals brings, so the crystal may be unstable against one.", "The values with spin–orbit coupling rest on a further run, with no atom moved. All the others leave it out.", "The hull is built from a list of measured and predicted phases of these elements, in the same method. Most of those were relaxed by a learned potential and then loosely by DFT, which in a few left the potential's cell as it was.", "In our tests the cohesive energies of 22 transition metals missed by 0.4 eV per atom on average, and a compound carries its elements' errors in proportion.", "A label such as La1 counts that element's sites, in the structure's order.", "The formation energy is relative to fcc Ag, double hcp La and trigonal Te.", "r²SCAN+rVV10 puts Cu's and Ag's filled d levels too high, so such a compound's gap is typically 0.6 to 1.1 eV too narrow, and can close.", "With spin–orbit coupling a gap in r²SCAN+rVV10 is usually too narrow, so it needn't be nearer the real one than the gap without."], "values": {"formation_energy_eV_per_atom": -1.163, "energy_above_hull_meV_per_atom": 68, "cohesive_energy_eV_per_atom": 4.26, "band_gap_eV": 1.22, "gap_is_direct": false, "least_direct_gap_eV": 1.52, "density_g_per_cm3": 6.24, "volume_Å3_per_atom": 33.41, "magnetic_order": "none", "formation_energy_with_spin_orbit_eV_per_atom": -1.157, "band_gap_with_spin_orbit_eV": 1.02, "least_direct_gap_with_spin_orbit_eV": 1.43, "dimensions_of_bonding": 3, "is_polar": false, "nearest_neighbours_Å": {"Ag–Te": 2.81, "La–Te": 3.18}, "neighbours": {"Ag": "4 Te (3 at 2.81 and 1 at 2.84 Å), 1 Ag at 3.13 Å and 3 La (2 at 3.73 and 1 at 3.74 Å) [AgTe₄ tetrahedron, angles 103 to 113°]", "La1": "6 Te (2 at 3.18 and 4 at 3.22 Å) [LaTe₆ octahedron]", "La2": "6 Te (4 at 3.23 and 2 at 3.28 Å) and 4 Ag at 3.73 Å [LaTe₆ octahedron]", "Te1": "2 Ag at 2.81 and 2.84 Å (67° apart) and 3 La (1 at 3.18 and 2 at 3.23 Å)", "Te2": "2 Ag at 2.81 Å (111° apart) and 3 La (2 at 3.22 and 1 at 3.28 Å)"}, "lowest_mixture_of_other_formulas": [{"formula": "LaTe2", "space_group": "P4bm", "share_of_atoms": 0.75, "formation_energy_eV_per_atom": -1.642, "structure_is_from": "the Materials Project"}, {"formula": "Ag", "share_of_atoms": 0.25}], "energy_above_that_mixture_meV_per_atom": 68}, "structure": {"cell": {"a": 7.242, "b": 4.625, "c": 7.984, "beta": 91.77}, "sites": [["Ag", "2m", 0.3612, 0, 0.3456], ["La", "1a", 0, 0, 0], ["La", "1f", 0, 0.5, 0.5], ["Te", "2m", 0.2483, 0, 0.6791], ["Te", "2n", 0.2538, 0.5, 0.1674]], "relaxed_in": "r²SCAN+rVV10", "before_relaxation": {"source": "a calculated one, made by putting other elements into a structure from the Materials Project or the Crystallography Open Database and relaxing it with the learned potential PET-OMat", "space_group": "P2/m", "cell": {"a": 7.359, "b": 4.662, "c": 8.042, "beta": 91.19}, "sites": [["Ag", "2m", 0.3629, 0, 0.3416], ["La", "1a", 0, 0, 0], ["La", "1f", 0, 0.5, 0.5], ["Te", "2m", 0.2461, 0, 0.6764], ["Te", "2n", 0.2467, 0.5, 0.1659]]}}, "notes_on_the_results": {"notes": ["Through its 4 Te, Ag shares edges with 1 Ag and 3 La, and corners with 2 Ag (Ag–Te–Ag 111°) and 6 La. Through its 6 Te, La1 shares edges with 2 Ag and 6 La, and corners with 8 Ag. Through its 6 Te, La2 shares edges with 4 Ag and 6 La, and corners with 4 Ag.", "Another structure of this formula, one from Alexandria in space group P2_1/c, lies 62 meV per atom below the crystal. That structure has a formation energy of −1.225 eV per atom and 29.7 Å³ per atom, and is listed with 16 atoms in its primitive cell. On its own mesh of k-points, that structure's gap is 1.0 eV in r²SCAN+rVV10 (a full calculation, which looks between those k-points, may find it up to 1 eV narrower, or closed).", "No moments survive from a start with parallel spins.", "The band gap is indirect, from Γ to the zone-boundary point k = (0.5, 0.5, −0.5). The least direct gap lies at the zone-boundary point k = (0.5, 0.5, −0.5). Here k is in the reciprocal axes of the conventional cell."], "on_the_method": {"known_error": "On compounds with a large volume per atom in our tests, it missed measured formation enthalpies by 0.06 eV per atom and volumes by 1.7% on average. Its competing phases and elements may have used any of our builds. Put on one zero, their energies agreed within 0.13 meV per atom in nine of ten, but about one magnetic run in fifty ended in another state."}}, "run_times": {"relaxation_and_ground_state": ["The learned potential PET-MAD, first guess at the structure, which DFT may not use (8 atoms): 18 s on 4 vCPUs (AMD EPYC).", "r²SCAN+rVV10 single point, 3 runs (8 atoms): from 8 s (24 k-points) to 18 s (144 k-points) on 4 vCPUs (AMD EPYC), summing to 41 s.", "r²SCAN+rVV10 relaxation (8 atoms, 48 k-points, 5 steps): 9 s on 16 vCPUs (AMD EPYC).", "r²SCAN+rVV10 single point with band energies (8 atoms, 48 k-points, bands at 65 k-points): 8 s on 16 vCPUs (AMD EPYC).", "r²SCAN+rVV10 single point with band energies (8 atoms, 48 k-points, bands at 10 k-points): 10 s on 4 vCPUs (AMD EPYC).", "r²SCAN+rVV10+SOC single point with band energies, 2 runs (8 atoms, 24 k-points): 12 s (with a search for the band edges over many further k-points) and 13 s (bands at 13 k-points) on 16 vCPUs (AMD EPYC).", "Together these used 16 vCPU-minutes."]}}